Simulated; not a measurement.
{"title": "Electromigration barriers: the Al vacancy on CuAl2(110)", "crystal": {"formula": "CuAl2", "structure": "θ phase", "space group": "I4/mcm (140)", "r²SCAN conventional cell's edges in Å, and its angles": [6.002, 6.002, 4.799, 90.0, 90.0, 90.0]}, "face": "A bare cut whose top atoms have shifted to the lowest form that was found within its own cell, 0.03 J/m² under the relaxed ideal cut in r²SCAN. The learned potentials PET-MAD and PET-OMat proposed such forms, and DFT relaxed their lowest few. In it the top layers of Al, Cu and Al are in effect turned by 60°, so that their rows of Cu run along [1-11], and not [001]. There was no search for a wider reconstruction or for segregation. It has Al outermost. The face was chosen before that search, among relaxed ideal cuts. Of this plane's 4 cuts this was the lowest in r²SCAN, at the exact composition. Of the 5 densest lattice planes that were compared, this had the lowest r²SCAN surface energy, as the mean of a cut's two sides. Those cuts are all between whole layers. A face with only part of its top layer wasn't among them, and can be lower.", "method": "Plane-wave PAW DFT, in a periodic slab of 98 atoms, 8.4 Å thick, with its lowest layers held, about 15 Å of vacuum and a dipole correction, at the perfect crystal's lattice at 0 K, with no spin–orbit coupling or zero-point energy. The learned potential PET-MAD proposed the starting structures, and gives none of the values. Structures and vibrations are r²SCAN's, without spin, with 0.25 eV of Gaussian smearing and k-points about 0.25 Å⁻¹ apart. Energies are single points on an interpolated mesh that is twice as fine, extrapolated from 0.15 eV of smearing to none, each with a search for lower electronic and magnetic states at 0.25 Å⁻¹. PBEsol and RPBE take those structures, scaled to their own volumes of the crystal. The smooth cutoff's middle is 450 eV in r²SCAN and 360 eV in the others. The vibrations of form 2 were run separately, in 3 minutes on an H100, and aren't among its listed runs.", "lab_check": "This method missed its lab check. The main method differed from 11 measured barriers of a metal's own adatom, on faces of Al, Cu, Ir, Rh and W, by 22% on average (9 too high), and gave no value for 1 more. Our limit for passing is 20%. Vacancies, formation energies and compounds' faces are unchecked.", "our_tests": "In r²SCAN, on pure metals, larger slabs moved 47 defects' easiest barriers on average by 5% of their mean size (0.29 eV at most, and 8 by over 10%), their formation energies by 10% (0.22 eV, and 22), and 39 activation energies by 4% (0.28 eV, and 7). Denser k-points moved barriers and activation energies by under 1% on average, and δD's prefactor by up to twofold. Compounds' faces weren't tested so. A search can miss a lower form or route. ", "about": "As this defect travels it carries 1 Al atom the other way. A migration barrier is the highest saddle of the lowest route found on which the defect advances without end, over the lowest form that has the same atoms, which needn't lie on that route. How much it carries depends on its number too, so the activation energy adds its formation energy, with atoms taken from or given to the bulk. That is an effective energy at 300 °C, with the chemical potentials that the bulk's single defects set at the exact composition. δD is its number per area in equilibrium, with its vibrations' entropy, times its diffusion coefficient and an atom's volume, on a terrace with no steps or thermal expansion. Neither δD nor the activation energy is given where it forms for under 0.15 eV in this slab, since a face with so cheap a defect wouldn't stay in this form. Rates are from classical harmonic transition-state theory, with the forms in equilibrium with each other, and are poor for barriers under about 0.15 eV. All methods use r²SCAN's vibrations of all the free atoms, in which any mode under 0.6 THz counts as that, but for a saddle's unstable one. Diffusion is that of a walk on the listed hops. A hop with no prefactor of its own takes that of r²SCAN's limiting one, and a form with no vibrations of its own takes the entropy of r²SCAN's lowest. The walk's count of parallel paths can be threefold off. The temperatures stand for a working chip, an accelerated test and the hottest step in making its wiring, at zero pressure. The current's force isn't calculated here. Lengths are in Å, volumes in Å³, charges in e and moments in μB. Bader charges are rough, and are left out where the program found their basins unstable.", "search": {"about": "The potential tried hops of near atoms of either element into an empty site, and of two in a chain where one alone fell back. The defect had to stay within about 5 Å across, with at most three further misplaced atoms or empty sites, and no deeper than 1.6 Å. It sought no saddle over 7 eV. r²SCAN screened the likely hops by single points, and refined the lowest routes by climbing-image elastic bands.", "on the potential": {"forms": 3, "elastic bands": 66}, "in r²SCAN": {"single points": 20, "relaxations": 4, "elastic bands": 4}}, "supercell": [[9.5986, -8.4877, 0.0], [11.9983, 4.2438, 0.0], [0.0, 0.0, 23.0]], "top layers of the clean face, in r²SCAN": {"Al": {"mean Bader charge": 0.7}}, "forms, with energies over each method's lowest": [{"form": 1, "energy, eV": {"r²SCAN": 0.0, "PBEsol": 0.0, "RPBE": 0.0}, "in r²SCAN": {"parts": [{"part": "Al vacancy", "site's depth under the top": 0.0, "neighbours": {"Cu": "1 at 2.43, 1 at 2.46", "Al": "1 at 2.83, 1 at 3.06, 2 at 3.10, 2 at 3.11, 1 at 3.14"}, "neighbours in the perfect cell": {"Cu": "2 at 2.56", "Al": "1 at 2.72, 1 at 2.82, 1 at 2.87, 1 at 3.08, 2 at 3.12, 1 at 3.15"}, "neighbours' mean Bader charges": {"Cu": -1.82, "Al": 0.86}}], "structure": {"elements, in order": "Al28Cu14Al41Cu14", "positions": [[4.7993, 0.7704, 6.5], [14.3979, -5.0143, 6.5], [11.9983, -6.3658, 7.8515], [14.3979, -6.3658, 9.3923], [9.5986, 0.7704, 6.5], [19.1972, -5.0143, 6.5], [7.199, 2.1219, 7.8515], [9.5986, 2.1219, 9.3923], [11.9983, -3.4734, 6.5], [11.9983, -0.7704, 6.5], [9.5986, -2.1219, 7.8515], [11.9983, -2.1219, 9.3923], [14.3979, 0.7704, 6.5], [2.3997, -0.7704, 6.5], [11.9983, 2.1219, 7.8515], [2.3997, -2.1219, 9.3923], [16.7976, -3.4734, 6.5], [16.7976, -0.7704, 6.5], [14.3979, -2.1219, 7.8515], [16.7976, -2.1219, 9.3923], [7.199, -3.4734, 6.5], [7.199, -0.7704, 6.5], [4.7993, -2.1219, 7.8515], [7.199, -2.1219, 9.3923], [9.5986, -7.7173, 6.5], [9.5986, -5.0143, 6.5], [7.199, -6.3658, 7.8515], [9.5986, -6.3658, 9.3923], [3.5995, 0.0, 8.6219], [1.1998, 0.0, 8.6219], [8.3988, 0.0, 8.6219], [5.9991, 0.0, 8.6219], [10.7984, -4.2438, 8.6219], [8.3988, -4.2438, 8.6219], [13.1981, 0.0, 8.6219], [10.7984, 0.0, 8.6219], [15.5977, -4.2438, 8.6219], [13.1981, -4.2438, 8.6219], [5.9991, -4.2438, 8.6219], [15.5977, 0.0, 8.6219], [20.397, -4.2438, 8.6219], [17.9974, -4.2438, 8.6219], [2.4185, 0.7424, 10.7032], [11.987, -4.9591, 10.7068], [14.4175, -6.3667, 12.0774], [3.6093, 0.009, 13.5883], [5.9685, 1.4039, 14.9713], [7.2187, 0.7363, 10.7246], [16.7873, -4.9762, 10.7219], [9.5965, 2.1181, 12.0824], [8.416, -0.0068, 13.6277], [5.935, -1.3806, 15.0017], [10.7092, 1.7044, 14.8339], [9.615, -3.471, 10.7312], [9.5972, -0.7103, 10.7952], [11.9734, -2.0924, 12.1396], [10.8186, -4.2511, 13.6129], [13.2244, -5.6739, 14.9142], [13.2652, -2.8664, 14.9031], [11.9976, 0.7039, 10.74], [11.9948, 3.5148, 10.6963], [2.4142, -2.1054, 12.0859], [13.2194, 0.0258, 13.5901], [15.6128, -1.3681, 14.926], [3.5158, -2.7781, 14.9182], [14.4153, -3.5032, 10.6988], [14.3852, -0.7127, 10.7112], [16.8042, -2.1177, 12.0742], [15.5876, -4.227, 13.5899], [8.326, 2.902, 15.0066], [17.9367, -2.7733, 14.9411], [4.8252, -3.4952, 10.711], [4.7946, -0.7089, 10.7231], [7.232, -2.1249, 12.0841], [5.9918, -4.2627, 13.5587], [8.3996, -5.6682, 14.9635], [8.1368, -2.8974, 14.863], [19.2032, -3.5342, 10.7193], [7.1915, -4.9783, 10.7072], [9.6198, -6.3559, 12.082], [20.4087, -4.2157, 13.5711], [13.2099, 2.8716, 14.9422], [10.7575, -7.0077, 14.9114], [12.0129, 2.142, 12.7573], [1.2128, 0.0148, 12.7951], [4.8149, -2.108, 12.8099], [6.0255, -0.0053, 12.8199], [7.2073, -6.375, 12.8017], [8.4184, -4.2635, 12.7744], [9.6071, -2.1233, 12.9504], [10.8098, 0.0138, 12.9529], [12.0174, -6.3542, 12.7886], [13.215, -4.2381, 12.7677], [14.4092, -2.104, 12.772], [15.6052, 0.0221, 12.7954], [7.201, 2.1211, 12.8398], [17.9851, -4.2395, 12.8224]]}}}, {"form": 2, "energy, eV": {"r²SCAN": 0.06, "PBEsol": 0.1, "RPBE": 0.03}, "in r²SCAN": {"parts": [{"part": "Al vacancy", "site's depth under the top": 0.0}], "other atoms far off any site, with that distance": [["Al", 1.41]], "its vibrations' entropy over form 1's, in k": 0.4, "its share of these defects at 300 °C": 0.18}}, {"form": 3, "energy, eV": {"r²SCAN": 0.33, "PBEsol": 0.4, "RPBE": 0.34}, "in r²SCAN": {"parts": [{"part": "Al vacancy", "site's depth under the top": 1.3}]}}], "hops, with energies likewise": [{"hop": 1, "from form": 1, "to form": 2, "moves": ["Al goes 1.5 Å, from Al's site to off the sites"], "saddle, eV": {"r²SCAN": 0.09, "PBEsol": 0.11, "RPBE": 0.07}}, {"hop": 2, "from form": 1, "to form": 1, "moves": ["Al goes 3.31 Å, from Al's site to Al's site", "Al swings aside and back", "Al swings aside and back"], "saddle, eV": {"r²SCAN": 0.69, "PBEsol": 0.76, "RPBE": 0.57}, "r²SCAN Vineyard prefactor from form 1, THz": 5.4}, {"hop": 3, "from form": 1, "to form": 3, "moves": ["Al goes 3.1 Å, from Al's site to Al's site"], "saddle, eV": {"r²SCAN": 0.71, "PBEsol": 0.75, "RPBE": 0.63}, "r²SCAN Vineyard prefactor from form 1, THz": 2.6}], "directions": {"along [1-11]": {"note": "In r²SCAN the lowest routes run no nearer than 61° to this direction, and count by their component. To go straight that way takes a higher hop.", "the hops in one period of r²SCAN's route, each in some orientation and sense": [2, 1, 1], "limiting hop": {"r²SCAN": 2, "PBEsol": 3, "RPBE": 2}, "migration barrier, eV": {"r²SCAN": 0.69, "PBEsol": 0.75, "RPBE": 0.57, "spread": "0.18 eV, or 27% of their mean size"}, "activation energy, with its formation, eV": {"r²SCAN": 1.18, "PBEsol": 1.27, "RPBE": 0.93, "spread": "0.34 eV, or 30% of their mean size"}, "rates": {"r²SCAN unstable mode, i THz": 2.0, "r²SCAN Vineyard prefactor from form 1, in the fixed cell, THz": 5.4, "prefactor in a method with another limiting hop or lowest form, from r²SCAN's vibrations of those, as used, THz": {"PBEsol": 2.6}, "log10 of the passages over one such saddle each way, per second, over the number of defects in the lowest form": {"100 °C": {"r²SCAN": 3.4, "PBEsol": 2.3, "RPBE": 5.0, "spread": 2.7}, "300 °C": {"r²SCAN": 6.7, "PBEsol": 5.8, "RPBE": 7.7, "spread": 1.9}, "400 °C": {"r²SCAN": 7.6, "PBEsol": 6.8, "RPBE": 8.5, "spread": 1.7}}}, "log10 of the defect's own diffusion coefficient at 300 °C, in cm²/s": {"r²SCAN": -8.7, "PBEsol": -9.2, "RPBE": -7.9}, "log10 of δD, in cm³/s": {"100 °C": {"r²SCAN": -26.7, "PBEsol": -27.8, "RPBE": -23.5, "spread": 4.3}, "300 °C": {"r²SCAN": -21.1, "PBEsol": -21.8, "RPBE": -19.0, "spread": 2.8}, "400 °C": {"r²SCAN": -19.5, "PBEsol": -20.2, "RPBE": -17.8, "spread": 2.4}}, "limiting saddle, in r²SCAN": {"moving atoms": [{"element": "Al", "off the straight line": 0.29, "neighbours": {"Cu": "1 at 2.44, 2 at 3.21", "Al": "2 at 2.73, 2 at 2.94"}}, {"element": "Al", "off the straight line": 1.17, "neighbours": {"Cu": "2 at 2.69, 1 at 3.06, 1 at 3.32", "Al": "1 at 2.72, 2 at 2.74, 1 at 2.81"}}, {"element": "Al", "off the straight line": 1.17, "neighbours": {"Cu": "2 at 2.69, 1 at 3.06, 1 at 3.32", "Al": "1 at 2.72, 2 at 2.74, 1 at 2.81"}}], "structure": {"elements, in order": "Al28Cu14Al41Cu14", "positions": [[4.7993, 0.7704, 6.5], [14.3979, -5.0143, 6.5], [11.9983, -6.3658, 7.8515], [14.3979, -6.3658, 9.3923], [9.5986, 0.7704, 6.5], [19.1972, -5.0143, 6.5], [7.199, 2.1219, 7.8515], [9.5986, 2.1219, 9.3923], [11.9983, -3.4734, 6.5], [11.9983, -0.7704, 6.5], [9.5986, -2.1219, 7.8515], [11.9983, -2.1219, 9.3923], [14.3979, 0.7704, 6.5], [2.3997, -0.7704, 6.5], [11.9983, 2.1219, 7.8515], [2.3997, -2.1219, 9.3923], [16.7976, -3.4734, 6.5], [16.7976, -0.7704, 6.5], [14.3979, -2.1219, 7.8515], [16.7976, -2.1219, 9.3923], [7.199, -3.4734, 6.5], [7.199, -0.7704, 6.5], [4.7993, -2.1219, 7.8515], [7.199, -2.1219, 9.3923], [9.5986, -7.7173, 6.5], [9.5986, -5.0143, 6.5], [7.199, -6.3658, 7.8515], [9.5986, -6.3658, 9.3923], [3.5995, 0.0, 8.6219], [1.1998, 0.0, 8.6219], [8.3988, 0.0, 8.6219], [5.9991, 0.0, 8.6219], [10.7984, -4.2438, 8.6219], [8.3988, -4.2438, 8.6219], [13.1981, 0.0, 8.6219], [10.7984, 0.0, 8.6219], [15.5977, -4.2438, 8.6219], [13.1981, -4.2438, 8.6219], [5.9991, -4.2438, 8.6219], [15.5977, 0.0, 8.6219], [20.397, -4.2438, 8.6219], [17.9974, -4.2438, 8.6219], [2.4213, 0.7398, 10.7046], [11.9949, -4.9512, 10.744], [14.3979, -6.3658, 12.1078], [3.5957, -0.0219, 13.5832], [6.0188, 1.6631, 14.8973], [7.2023, 0.7073, 10.744], [16.7759, -4.9837, 10.7045], [9.6272, 2.1161, 12.0599], [8.4728, 0.0647, 13.5415], [6.9152, -1.992, 14.659], [10.6918, 1.7131, 14.8503], [9.5875, -3.553, 10.7359], [9.6097, -0.6908, 10.7358], [12.0122, -2.1173, 11.959], [10.7245, -4.3085, 13.5414], [13.1784, -5.9069, 14.8972], [12.2825, -2.2522, 14.6591], [12.0173, 0.6876, 10.7455], [11.9838, 3.5049, 10.7048], [2.4448, -2.1195, 12.0767], [13.2814, 0.0958, 13.6555], [15.6888, -1.3406, 14.9462], [3.5082, -2.9032, 14.9458], [14.3913, -3.5497, 10.7926], [14.4033, -0.7834, 10.7199], [16.7523, -2.1243, 12.0767], [15.6015, -4.2221, 13.5831], [8.3597, 2.9663, 15.004], [17.9583, -2.7811, 14.9634], [4.7938, -3.4604, 10.7199], [4.806, -0.6942, 10.7925], [7.185, -2.1266, 11.959], [5.9157, -4.3396, 13.6561], [8.5054, -5.9573, 14.85], [9.5989, -2.1221, 15.148], [19.2117, -3.5049, 10.7048], [7.1799, -4.9313, 10.7455], [9.5699, -6.3599, 12.0598], [20.397, -4.2438, 13.4921], [13.237, 2.7811, 14.9633], [10.8376, -7.2102, 15.0041], [12.0191, 2.1024, 12.7752], [1.2159, -0.0221, 12.7883], [4.8376, -2.1199, 12.9544], [6.0625, -0.0356, 13.0134], [7.1779, -6.3463, 12.7751], [8.3271, -4.1685, 13.0308], [9.5986, -2.1219, 12.713], [10.8701, -0.0754, 13.0308], [11.9715, -6.3733, 12.7791], [13.1348, -4.2084, 13.0133], [14.3597, -2.1241, 12.9546], [15.5977, 0.0, 12.7474], [7.2257, 2.1294, 12.7791], [17.9812, -4.2218, 12.7882]]}}}, "across [1-11]": {"note": "In r²SCAN the lowest routes run no nearer than 29° to this direction, and count by their component. To go straight that way takes a higher hop.", "the hops in one period of r²SCAN's route, each in some orientation and sense": [2, 1, 1], "limiting hop": {"r²SCAN": 2, "PBEsol": 2, "RPBE": 2}, "migration barrier, eV": {"r²SCAN": 0.69, "PBEsol": 0.76, "RPBE": 0.57, "spread": "0.19 eV, or 28% of their mean size"}, "activation energy, with its formation, eV": {"r²SCAN": 1.18, "PBEsol": 1.28, "RPBE": 0.93, "spread": "0.35 eV, or 31% of their mean size"}, "rates": {"r²SCAN unstable mode, i THz": 2.0, "r²SCAN Vineyard prefactor from form 1, in the fixed cell, THz": 5.4, "log10 of the passages over one such saddle each way, per second, over the number of defects in the lowest form": {"100 °C": {"r²SCAN": 3.4, "PBEsol": 2.5, "RPBE": 5.0, "spread": 2.5}, "300 °C": {"r²SCAN": 6.7, "PBEsol": 6.0, "RPBE": 7.7, "spread": 1.7}, "400 °C": {"r²SCAN": 7.6, "PBEsol": 7.0, "RPBE": 8.5, "spread": 1.5}}}, "log10 of the defect's own diffusion coefficient at 300 °C, in cm²/s": {"r²SCAN": -8.5, "PBEsol": -9.1, "RPBE": -7.5}, "log10 of δD, in cm³/s": {"100 °C": {"r²SCAN": -26.4, "PBEsol": -27.7, "RPBE": -23.0, "spread": 4.7}, "300 °C": {"r²SCAN": -20.8, "PBEsol": -21.7, "RPBE": -18.7, "spread": 3.0}, "400 °C": {"r²SCAN": -19.3, "PBEsol": -20.0, "RPBE": -17.4, "spread": 2.6}}, "limiting saddle, in r²SCAN": {"moving atoms": [{"element": "Al", "off the straight line": 0.29, "neighbours": {"Cu": "1 at 2.44, 2 at 3.21", "Al": "2 at 2.73, 2 at 2.94"}}, {"element": "Al", "off the straight line": 1.17, "neighbours": {"Cu": "2 at 2.69, 1 at 3.06, 1 at 3.32", "Al": "1 at 2.72, 2 at 2.74, 1 at 2.81"}}, {"element": "Al", "off the straight line": 1.17, "neighbours": {"Cu": "2 at 2.69, 1 at 3.06, 1 at 3.32", "Al": "1 at 2.72, 2 at 2.74, 1 at 2.81"}}], "structure": {"elements, in order": "Al28Cu14Al41Cu14", "positions": [[4.7993, 0.7704, 6.5], [14.3979, -5.0143, 6.5], [11.9983, -6.3658, 7.8515], [14.3979, -6.3658, 9.3923], [9.5986, 0.7704, 6.5], [19.1972, -5.0143, 6.5], [7.199, 2.1219, 7.8515], [9.5986, 2.1219, 9.3923], [11.9983, -3.4734, 6.5], [11.9983, -0.7704, 6.5], [9.5986, -2.1219, 7.8515], [11.9983, -2.1219, 9.3923], [14.3979, 0.7704, 6.5], [2.3997, -0.7704, 6.5], [11.9983, 2.1219, 7.8515], [2.3997, -2.1219, 9.3923], [16.7976, -3.4734, 6.5], [16.7976, -0.7704, 6.5], [14.3979, -2.1219, 7.8515], [16.7976, -2.1219, 9.3923], [7.199, -3.4734, 6.5], [7.199, -0.7704, 6.5], [4.7993, -2.1219, 7.8515], [7.199, -2.1219, 9.3923], [9.5986, -7.7173, 6.5], [9.5986, -5.0143, 6.5], [7.199, -6.3658, 7.8515], [9.5986, -6.3658, 9.3923], [3.5995, 0.0, 8.6219], [1.1998, 0.0, 8.6219], [8.3988, 0.0, 8.6219], [5.9991, 0.0, 8.6219], [10.7984, -4.2438, 8.6219], [8.3988, -4.2438, 8.6219], [13.1981, 0.0, 8.6219], [10.7984, 0.0, 8.6219], [15.5977, -4.2438, 8.6219], [13.1981, -4.2438, 8.6219], [5.9991, -4.2438, 8.6219], [15.5977, 0.0, 8.6219], [20.397, -4.2438, 8.6219], [17.9974, -4.2438, 8.6219], [2.4213, 0.7398, 10.7046], [11.9949, -4.9512, 10.744], [14.3979, -6.3658, 12.1078], [3.5957, -0.0219, 13.5832], [6.0188, 1.6631, 14.8973], [7.2023, 0.7073, 10.744], [16.7759, -4.9837, 10.7045], [9.6272, 2.1161, 12.0599], [8.4728, 0.0647, 13.5415], [6.9152, -1.992, 14.659], [10.6918, 1.7131, 14.8503], [9.5875, -3.553, 10.7359], [9.6097, -0.6908, 10.7358], [12.0122, -2.1173, 11.959], [10.7245, -4.3085, 13.5414], [13.1784, -5.9069, 14.8972], [12.2825, -2.2522, 14.6591], [12.0173, 0.6876, 10.7455], [11.9838, 3.5049, 10.7048], [2.4448, -2.1195, 12.0767], [13.2814, 0.0958, 13.6555], [15.6888, -1.3406, 14.9462], [3.5082, -2.9032, 14.9458], [14.3913, -3.5497, 10.7926], [14.4033, -0.7834, 10.7199], [16.7523, -2.1243, 12.0767], [15.6015, -4.2221, 13.5831], [8.3597, 2.9663, 15.004], [17.9583, -2.7811, 14.9634], [4.7938, -3.4604, 10.7199], [4.806, -0.6942, 10.7925], [7.185, -2.1266, 11.959], [5.9157, -4.3396, 13.6561], [8.5054, -5.9573, 14.85], [9.5989, -2.1221, 15.148], [19.2117, -3.5049, 10.7048], [7.1799, -4.9313, 10.7455], [9.5699, -6.3599, 12.0598], [20.397, -4.2438, 13.4921], [13.237, 2.7811, 14.9633], [10.8376, -7.2102, 15.0041], [12.0191, 2.1024, 12.7752], [1.2159, -0.0221, 12.7883], [4.8376, -2.1199, 12.9544], [6.0625, -0.0356, 13.0134], [7.1779, -6.3463, 12.7751], [8.3271, -4.1685, 13.0308], [9.5986, -2.1219, 12.713], [10.8701, -0.0754, 13.0308], [11.9715, -6.3733, 12.7791], [13.1348, -4.2084, 13.0133], [14.3597, -2.1241, 12.9546], [15.5977, 0.0, 12.7474], [7.2257, 2.1294, 12.7791], [17.9812, -4.2218, 12.7882]]}}}}, "for reference, copper's vacancy on (111), calculated alike": {"migration barrier, eV": {"r²SCAN": 0.74, "PBEsol": 0.75, "RPBE": 0.63}, "activation energy, with its formation, eV": {"r²SCAN": 1.61, "PBEsol": 1.68, "RPBE": 1.35}}, "run_times": ["r²SCAN relaxation of the crystal, and its stresses in each functional, in the DFT code (6 atoms): 61 s on 16 vCPUs (AMD EPYC).", "r²SCAN relaxation of the clean face in the DFT code (14 atoms): 12 s on 16 vCPUs (AMD EPYC).", "r²SCAN relaxation, 5 runs (97 to 98 atoms): 8 to 12 s each on one H100.", "r²SCAN single point, with a search for lower electronic states, in the DFT code, 7 runs (97 to 98 atoms): 23 to 29 s each on one H100.", "PBEsol single point, with a search for lower electronic states, in the DFT code, 7 runs (97 to 98 atoms): 14 to 18 s each on one H100.", "RPBE single point, with a search for lower electronic states, in the DFT code, 7 runs (97 to 98 atoms): 15 to 20 s each on one H100.", "r²SCAN vibrations in the DFT code (98 atoms): 31 s on one H100.", "search for forms and paths on a learned potential (97 atoms): 496 s on 16 vCPUs (AMD EPYC).", "r²SCAN single points on proposed structures in the DFT code, 4 runs (97 atoms): 12 to 16 s each on one H100.", "r²SCAN climbing-image elastic band in the DFT code, 4 runs (97 atoms): 23 to 32 s each on one H100.", "r²SCAN vibrations, for some of the atoms, in the DFT code, 10 runs (97 atoms): 80 to 99 s each on one H100."]}